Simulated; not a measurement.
{"formula": "Ba3Sr8Ca", "space_group": "P-31m", "property": "orbital make-up of the electronic states", "method": {"name": "r²SCAN, with Löwdin's projections of the states", "program": "our DFT code", "known_error": "In our tests on 61 crystals, our DFT code and VASP agreed within 0.05 eV on a centre and 1 point on a share nine times in ten, but another choice of orbitals often changes a share by 10 to 60% of itself, and typically moves a centre by 0.1 eV, or by 0.3 for an early metal's d and 0.7 for a metal's p."}, "notes": ["Our DFT code projects the states on free atoms' orbitals, made orthogonal by Löwdin's method, and our own script averages over energy, so counts and shares are approximate.", "A shell's centre is the mean energy of the middle 80% of its filled states, over all its element's atoms, and its marks are the means around their 10% and 90% points. Its count includes its share of the bonds, so a formally empty shell has one too.", "Energies are from the Fermi level, and states are counted down to −17 eV. A shell may have gaps between its marks, so its centre is a mean and needn't be a level. Weight in a distant band can pull a mark far out, and the centre too.", "Densities of states are of both spins, and are converged to about 5%, except beside narrow peaks and in dips. Those at the Fermi level are averaged over about 0.1 eV, so beside a steep edge they take in its tail.", "The rest of the states lies in shells that aren't named, such as most elements' outer s, or in no orbital, as between the atoms. Most metals' empty p shells aren't projected on, so their neighbours' counts and shares take in part of that weight.", "The empty d shells of Ba, Sr and Ca are projected on for the shares, and not for the counts.", "The d shells of Ba, Sr and Ca are wide enough to take in part of the neighbours' states, so their weight at the Fermi level can be too high.", "These states are calculated without spin–orbit coupling, which would split Ba 5p."], "caution": "The crystal's structure or ground state is in some doubt; see the notes after the results.", "values": {"filled_shells": {"Ba 5p": {"electrons_per_atom": 6.0, "centre_eV": -14.62, "lower_mark_eV": -14.8, "upper_mark_eV": -14.5}}, "states_at_the_fermi_level_per_eV_per_atom": 1.09, "mean_states_per_eV_per_atom_in_ranges_from_the_fermi_level": {"−1.5 to 0 eV": 0.92, "−0.3 to 0 eV": 1.15, "0 to 0.3 eV": 1.24, "0 to 1.5 eV": 1.55}, "shares_at_the_fermi_level_percent": {"Sr 4d": 54, "Ba 5d": 27, "Ca 3d": 4, "the rest": 14}, "states_at_the_fermi_level_per_eV_per_atom_of_its_element": {"Ba 5d": 1.19, "Sr 4d": 0.88, "Ca 3d": 0.58}}, "structure": {"cell": {"a": 7.523, "c": 14.196}, "sites": [["Ba", "1a", 0, 0, 0], ["Ba", "2c", "1/3", "2/3", 0], ["Sr", "2d", "1/3", "2/3", 0.5], ["Sr", "6k", 0.3304, 0, 0.2579], ["Ca", "1b", 0, 0, 0.5]], "relaxed_in": "r²SCAN", "starting_structure": "a calculated one from the Alexandria database"}, "ground_state": {"method": "r²SCAN", "program": "our DFT code", "energy_above_hull_meV_per_atom": 12, "magnetic_order": "antiferromagnetic", "kind_of_order_is_decided_in_this_method": false}, "notes_on_the_results": {"notes": ["Within 1.5 eV of the Fermi level the density of states, per eV and atom and averaged over about 0.1 eV, is highest (2.04) at the upper end of that range. Within 1.5 eV of the Fermi level it is lowest (0.58) at the lower end of that range.", "The remaining notes are on the crystal's structure and ground state.", "The magnetic order is undecided, since the lowest states are too close to rank with confidence. Only some starts reach its moments, and DFT often gives such a metal moments that the real one lacks, so this one's may not be real."]}, "run_times": {"this_property": ["Our DFT code, r²SCAN single point with density of states, 2 runs (24 atoms, 108 k-points, 300-point k-mesh for the density of states, spin-polarised): 26 to 29 min each on 16 vCPUs (AMD EPYC).", "Our DFT code, r²SCAN single point with density of states, 2 runs (24 atoms, 192 k-points, 300-point k-mesh for the density of states, spin-polarised): 15 to 18 min each on 32 vCPUs (AMD EPYC).", "Together these used 32 vCPU-hours.", "Of these, the runs added for the analysis of the shells (methods run: r²SCAN) used 17 vCPU-hours.", "Of these, the runs added for the analysis of the Fermi level (methods run: r²SCAN) used 15 vCPU-hours.", "A calculation may also rest on runs that weren't added for it."]}}